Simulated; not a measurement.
{"material": "amorphous Ti₆₇Si₃₃ oxide", "family": "optical oxide films and glasses", "design": {"base": "Ti", "second": "Si", "second_percent": 33, "third": null, "third_percent": 0, "fourth": null, "fourth_percent": 0}, "nominal_atomic_percent": {"O": 66.67, "Si": 11.0, "Ti": 22.33}, "method": "One cell of this glass, which learned potentials quenched from the melt and DFT then relaxed. One cell's values scatter about the glass's. Springs kept the hot anions from pairing. So fast a quench leaves more disorder than a real glass has, and the composition may really crystallise or unmix. VASP then calculated the cells in r²SCAN+rVV10 at one k-point, without spin. A cell counts as relaxed if no force is over 0.15 eV/Å. A learned potential proposes how the ions follow a strain or a field, and directions in which it slides are pinned. That can leave one cell's modulus a fifth too high. The moduli are Voigt's averages, an upper bound. Neighbours are counted within 1.32 times the cation's usual distance to its three nearest anions, and their means are over the cations. The mean bond length averages each kind of bond's median. The formation energy is from the elements' crystals and molecules, whose runs had their own cutoff and k-meshes, with no correction. The electrons' responses are plain r²SCAN's. The spectrum is of independent electrons on a finer mesh, with the empty bands raised by HSE06's shift. Tauc's line is fitted where α is 30,000 to 200,000 per cm, and no gap is given where it ends well below the cells' lowest transitions. The index is at 633 nm, from ε∞ in a finite field, with that spectrum's dispersion.", "check_against_measurements": {"summary": "Against measurements on dense films and bulk glasses of oxides and oxynitrides, this method's mean error, and its root-mean-square error in a change, were: density 1% low and 5% (45 cases); Young's modulus 18% low and 21% (29 cases); index 1% high and 3% (34 cases); dielectric constant κ 3% low and 37% (76 cases); Tauc gap 13% low and 23% (31 cases, and 1 with no value). Over amorphous materials of all sorts, they were 1% high and 2% for 50 bond lengths, and 1% high and 13% for 53 coordination numbers. No formation energy or thermal conductivity was compared.", "properties": {"density": {"bar": "met", "least_change_taken_as_resolved": "12%"}, "Young's modulus": {"bar": "missed, with an error in a change of 21% (23% among films), against a bar of 11% and 64% for predicting no change", "least_change_taken_as_resolved": "26%"}, "refractive index": {"bar": "missed, with an error in a change of 4.1% among films, against a bar of 3.5% and 19% for predicting no change", "least_change_taken_as_resolved": "7%"}, "dielectric constant κ": {"bar": "missed, with an error in a change of 37% (45% among films), against a bar of 15% and 90% for predicting no change", "least_change_taken_as_resolved": "57%"}, "Tauc gap": {"bar": "missed, with an error in a change of 23%, against a bar of 9% and 39% for predicting no change", "least_change_taken_as_resolved": "26%"}, "mean bond length": {"bar": "missed, with an error in a change of 2.7% among films, against a bar of 2% and 22% for predicting no change", "least_change_taken_as_resolved": "4%"}, "mean coordination number": {"bar": "missed, with an error in a change of 13% (15% among films), against a bar of 10% and 69% for predicting no change", "least_change_taken_as_resolved": "17%"}}}, "atoms_in_the_cell": {"O": 66, "Si": 11, "Ti": 22}, "density_g_per_cm3": 3.272, "youngs_modulus_gpa": 72.457, "mean_coordination": 4.697, "mean_bond_length_angstrom": 1.816, "formation_energy_ev_per_atom": -3.154, "static_dielectric_constant": 13.879, "refractive_index": 2.04, "tauc_gap_ev": 4.451, "bulk_modulus_gpa": 55.331, "shear_modulus_gpa": 28.265, "electronic_dielectric_constant": 3.973, "hse06_gap_between_levels_at_gamma_ev": 4.31, "failures": [], "structure_from_the_learned_potential": {"cubic_cell_side_angstrom": 10.679, "positions_angstrom": {"O": [[7.5, 10.501, 1.26], [8.126, 1.301, 4.175], [0.257, 5.133, 4.43], [1.701, 0.728, 0.686], [5.342, 8.328, 8.553], [1.313, 4.223, 1.907], [5.079, 1.298, 5.557], [8.025, 9.469, 4.857], [0.836, 7.05, 2.122], [0.062, 8.298, 5.004], [10.457, 3.637, 9.773], [6.062, 6.763, 4.24], [0.99, 2.101, 7.624], [2.176, 8.916, 0.377], [8.728, 6.033, 5.631], [2.064, 4.688, 7.476], [3.006, 3.137, 10.133], [6.341, 3.276, 3.803], [3.834, 10.622, 9.841], [7.509, 2.846, 1.337], [3.406, 5.401, 4.481], [5.924, 0.718, 3.031], [1.33, 10.287, 8.957], [7.258, 5.432, 7.737], [7.072, 2.643, 6.31], [5.762, 6.042, 9.805], [7.941, 4.726, 10.231], [3.531, 2.917, 2.649], [6.97, 8.624, 2.847], [9.437, 6.908, 8.128], [4.164, 6.705, 6.571], [5.972, 3.549, 9.021], [2.478, 2.92, 5.134], [3.77, 9.631, 7.244], [5.47, 8.179, 0.562], [9.605, 0.056, 7.03], [4.045, 7.538, 2.81], [0.564, 6.935, 10.001], [2.626, 8.153, 4.778], [9.939, 1.771, 1.334], [6.606, 10.513, 7.164], [5.282, 1.495, 0.637], [3.414, 7.25, 9.534], [1.092, 1.731, 3.265], [9.102, 7.251, 3.312], [8.587, 7.144, 0.252], [6.37, 10.339, 9.804], [4.685, 3.718, 6.597], [3.102, 5.792, 0.9], [7.504, 7.834, 6.528], [8.625, 1.509, 9.724], [8.837, 3.668, 4.592], [10.057, 4.257, 6.885], [9.839, 9.547, 10.678], [4.091, 9.976, 1.777], [4.962, 1.595, 8.101], [9.662, 10.052, 2.764], [6.833, 5.903, 1.747], [4.777, 9.475, 4.424], [4.983, 3.846, 0.811], [1.406, 9.608, 2.853], [1.662, 7.9, 7.178], [1.452, 10.273, 5.988], [9.36, 4.895, 1.598], [8.406, 9.163, 8.741], [3.318, 0.671, 3.87]], "Si": [[2.279, 10.348, 10.281], [5.517, 2.338, 6.718], [6.715, 4.934, 9.162], [8.169, 5.71, 0.867], [5.03, 7.45, 9.863], [9.718, 4.724, 5.393], [4.894, 0.384, 4.279], [8.264, 6.527, 7.141], [2.583, 2.145, 3.721], [1.445, 8.668, 5.771], [7.544, 2.726, 4.735]], "Ti": [[8.304, 10.471, 10.186], [3.25, 9.279, 3.143], [10.567, 8.427, 3.199], [0.662, 0.36, 7.43], [8.109, 9.681, 6.923], [9.132, 2.851, 0.175], [0.471, 0.598, 2.026], [5.104, 10.29, 8.285], [7.731, 7.646, 4.491], [3.065, 4.023, 1.115], [5.628, 10.384, 0.832], [5.942, 2.761, 2.049], [4.691, 2.562, 9.908], [0.601, 3.766, 8.147], [0.186, 5.338, 2.593], [7.869, 10.488, 3.226], [9.677, 7.928, 9.721], [3.437, 7.897, 7.708], [3.12, 4.369, 6.026], [5.858, 7.352, 2.291], [4.179, 6.945, 4.723], [1.961, 7.153, 0.362]]}}, "structure_relaxed_by_dft": {"cubic_cell_side_angstrom": 10.706, "positions_angstrom": {"O": [[7.537, 10.565, 1.285], [8.152, 1.33, 4.183], [0.244, 5.134, 4.415], [1.697, 0.711, 0.676], [5.378, 8.389, 8.609], [1.321, 4.19, 1.879], [5.068, 1.255, 5.583], [8.025, 9.525, 4.896], [0.827, 7.04, 2.114], [0.052, 8.33, 4.995], [10.468, 3.652, 9.774], [6.095, 6.808, 4.272], [1.01, 2.107, 7.633], [2.207, 8.936, 0.38], [8.773, 6.089, 5.659], [2.041, 4.688, 7.474], [3.032, 3.125, 10.164], [6.31, 3.261, 3.814], [3.862, 10.661, 9.886], [7.53, 2.862, 1.341], [3.433, 5.408, 4.584], [5.939, 0.679, 3.065], [1.37, 10.302, 8.96], [7.282, 5.455, 7.759], [7.057, 2.64, 6.316], [5.781, 6.072, 9.823], [7.953, 4.75, 10.262], [3.512, 2.878, 2.63], [6.975, 8.679, 2.86], [9.466, 6.924, 8.178], [4.274, 6.898, 6.59], [5.975, 3.569, 9.047], [2.444, 2.852, 5.113], [3.783, 9.707, 7.3], [5.505, 8.209, 0.576], [9.664, 0.048, 7.059], [4.063, 7.537, 2.819], [0.583, 6.992, 10.026], [2.611, 8.151, 4.75], [9.955, 1.759, 1.283], [6.641, 10.559, 7.207], [5.306, 1.497, 0.656], [3.441, 7.291, 9.572], [1.07, 1.682, 3.237], [9.095, 7.298, 3.324], [8.63, 7.176, 0.263], [6.41, 10.378, 9.86], [4.645, 3.679, 6.615], [3.113, 5.792, 0.887], [7.547, 7.88, 6.572], [8.603, 1.536, 9.729], [8.789, 3.733, 4.587], [10.062, 4.24, 6.866], [9.882, 9.597, 0.017], [4.132, 9.975, 1.796], [4.984, 1.592, 8.138], [9.677, 10.067, 2.775], [6.854, 5.935, 1.751], [4.768, 9.451, 4.455], [5.004, 3.858, 0.829], [1.395, 9.606, 2.823], [1.677, 7.927, 7.171], [1.474, 10.296, 5.979], [9.386, 4.916, 1.597], [8.438, 9.205, 8.787], [3.322, 0.626, 3.859]], "Si": [[2.303, 10.369, 10.302], [5.508, 2.313, 6.732], [6.728, 4.954, 9.185], [8.194, 5.741, 0.868], [5.058, 7.483, 9.9], [9.72, 4.752, 5.384], [4.892, 0.336, 4.304], [8.295, 6.557, 7.177], [2.566, 2.089, 3.691], [1.444, 8.685, 5.759], [7.534, 2.741, 4.741]], "Ti": [[8.343, 10.525, 10.236], [3.236, 9.275, 3.133], [10.585, 8.437, 3.184], [0.698, 0.359, 7.432], [8.145, 9.726, 6.962], [9.142, 2.871, 0.154], [0.437, 0.567, 1.991], [5.147, 10.324, 8.342], [7.752, 7.689, 4.528], [3.086, 4.019, 1.106], [5.67, 10.411, 0.869], [5.956, 2.766, 2.052], [4.72, 2.55, 9.937], [0.574, 3.77, 8.137], [0.21, 5.318, 2.572], [7.888, 10.524, 3.253], [9.709, 7.971, 9.752], [3.44, 7.981, 7.749], [3.07, 4.282, 6.016], [5.881, 7.385, 2.308], [4.209, 6.981, 4.764], [1.974, 7.171, 0.372]]}}, "run_times": ["melt and quench on the learned potential PET-MAD-S 1.6 (with VASP's single points, to correct its pressure), 6 runs (99 to 102 atoms): 4,310 to 8,334 s each on 4 vCPUs (AMD EPYC, Intel Xeon).", "r²SCAN+rVV10 relaxation in VASP, 6 runs (99 to 102 atoms): 550 to 2,459 s each on 16 vCPUs (AMD EPYC, Intel Xeon).", "r²SCAN response to a field in VASP, 4 runs (99 to 102 atoms): 1,164 to 1,496 s each on 16 vCPUs (AMD EPYC, Intel Xeon).", "r²SCAN+rVV10 force constants in VASP, 4 runs (99 to 102 atoms): 617 to 1,481 s each on 16 vCPUs (AMD EPYC, Intel Xeon).", "r²SCAN+rVV10 elastic constants in VASP, 6 runs (99 to 102 atoms): 1,098 to 2,110 s each on 16 vCPUs (AMD EPYC, Intel Xeon).", "HSE06 levels in VASP, 4 runs (99 to 102 atoms): 168 to 267 s each on 16 vCPUs (AMD EPYC, Intel Xeon).", "r²SCAN optical spectrum in VASP, 4 runs (99 to 102 atoms): 563 to 985 s each on 16 vCPUs (AMD EPYC, Intel Xeon)."]}